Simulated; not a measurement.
{"formula": "CdZn4S5", "space_group": "P3m1", "property": "spin–orbit splittings at the band edges", "method": {"name": "r²SCAN with spin–orbit coupling", "program": "dft", "known_error": "In our tests on 11 semiconductors with no atom heavier than tellurium, r²SCAN's split-off energies were typically 5% under the measured ones (in Carrier and Wei, arXiv:cond-mat/0403409), while its gaps are usually too narrow, and its spin splittings have had only one test against measurement (Sakano et al., arXiv:1205.3005)."}, "notes": ["The bands, and so the gap, were made self-consistent with spin–orbit coupling, with no atom moved.", "The remaining notes are on the crystal's structure and ground state.", "The gap in r²SCAN is typically 20 to 30% too narrow, by our tests."], "structure": {"cell": {"a": 3.864, "c": 31.972}, "sites": [["Cd", "1a", 0, 0, 0], ["Cd", "1a", 0, 0, 0.2094], ["Zn", "1a", 0, 0, 0.4092], ["Zn", "1a", 0, 0, 0.6029], ["Zn", "1a", 0, 0, 0.7966], ["Zn", "1b", "1/3", "2/3", 0.1027], ["Zn", "1b", "1/3", "2/3", 0.3123], ["Zn", "1b", "1/3", "2/3", 0.506], ["Zn", "1b", "1/3", "2/3", 0.6998], ["Zn", "1b", "1/3", "2/3", 0.8932], ["S", "1a", 0, 0, 0.0791], ["S", "1a", 0, 0, 0.2885], ["S", "1a", 0, 0, 0.4822], ["S", "1a", 0, 0, 0.676], ["S", "1a", 0, 0, 0.8697], ["S", "1b", "1/3", "2/3", 0.1754], ["S", "1b", "1/3", "2/3", 0.3854], ["S", "1b", "1/3", "2/3", 0.5791], ["S", "1b", "1/3", "2/3", 0.7728], ["S", "1b", "1/3", "2/3", 0.9659]], "relaxed_in": "r²SCAN", "starting_structure": "a calculated one from the Materials Project"}, "values": {"r²SCAN_gap_without_the_coupling_eV": 1.97, "r²SCAN_gap_with_the_coupling_eV": 1.95, "valence_top_at": "Γ", "conduction_bottom_at": "Γ", "valence_spin_splitting_meV": 0, "valence_spin_splitting_coefficient_α_eV_Å": "under 0.05", "conduction_spin_splitting_meV": 0, "conduction_spin_splitting_coefficient_α_eV_Å": "under 0.05"}, "measured": ["Measured on Zn4CdS5 (alloy, F-43m): band gap 3.25 eV (film, 190 nm, optical absorption)."], "ground_state": {"method": "r²SCAN", "program": "dft", "energy_above_hull_meV_per_atom": 23, "magnetic_order": "none"}, "notes_on_the_results": {"notes": ["Without the coupling, neither edge is a threefold level that lies clear of the other bands, so no split-off energy is given.", "Spins at the valence edge: the band's two branches lie within 1 meV of each other. Near Γ they have no splitting that is linear in k, or one with a coefficient under 0.05 eV Å.", "Spins at the conduction edge: the band's two branches lie within 1 meV of each other. Near Γ they have no splitting that is linear in k, or one with a coefficient under 0.05 eV Å."]}, "run_times": {"this_property": ["r²SCAN+SOC single point with band energies (20 atoms, 36 k-points, with a search for the band edges over many further k-points): 56 s on 16 vCPUs (AMD EPYC)."]}}